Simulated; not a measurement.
{"formula": "ScCu2Si", "space_group": "Cmcm", "property": "Bader charges", "method": {"name": "r²SCAN, with Bader's analysis of the density", "program": "our DFT code", "known_error": "In our tests on over 100 crystals, our DFT code's and VASP's mean charges of an element differed by 0.01 e in the median, and by about 0.3 e at most, in perchlorates, where our DFT code's match a calculation with all the electrons."}, "notes": ["A Bader charge is not an oxidation state: in a salt it's usually smaller, and in an alloy it also counts how the atoms share the space.", "Our own script averages the atoms' charges, and gives any maximum of the density on a bond between two like atoms of a non-metal or metalloid to those atoms.", "Electrons between the atoms, as in an electride, count as an atom's unless the density has a maximum there."], "values": {"mean_charges_e": {"Sc": 1.6, "Cu": -0.52, "Si": -0.56}, "mean_basin_volumes_Å3": {"Sc": 10.8, "Cu": 15.2, "Si": 16.8}}, "structure": {"cell": {"a": 3.861, "b": 9.459, "c": 6.344}, "sites": [["Sc", "4c", 0, 0.0746, 0.25], ["Cu", "8f", 0, 0.3666, 0.0551], ["Si", "4c", 0, 0.7874, 0.25]], "relaxed_in": "r²SCAN", "starting_structure": "a calculated one from the Alexandria database"}, "ground_state": {"method": "r²SCAN", "program": "our DFT code", "energy_above_hull_meV_per_atom": 55, "magnetic_order": "none"}, "run_times": {"this_property": ["Our DFT code, r²SCAN single point with Bader charges (8 atoms, 800 k-points): 34 s on 4 vCPUs (AMD EPYC)."]}}